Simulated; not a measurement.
{"formula": "CaSi2O5", "space_group": "C2/c", "property": "relaxed structure and ground state", "method": {"name": "PBEsol", "program": "dft", "in_general": "The crystal is relaxed with density functional theory in a plane-wave PAW code, using PBEsol, a GGA functional, with spin. DFT starts from a learned potential's guess (PET-MAD or PET-OMat) where that lies near the starting structure, and from the starting structure too where the guess goes far. A few collinear magnetic orders are tried wherever a moment survives, and the relaxation keeps the starting symmetry unless such an order lowers it. All this is at 0 K, for perfectly ordered crystals, without zero-point energy, spin–orbit coupling, a Hubbard U or long-range dispersion forces."}, "values": {"volume_Å3_per_atom": 10.06, "density_g_per_cm3": 3.64, "formation_energy_eV_per_atom": -2.974, "band_gap_eV": 4.94, "least_direct_gap_eV": 5.15, "magnetic_order": "none"}, "structure": {"cell": {"a": 6.357, "b": 8.392, "c": 6.575, "beta": 113.44}, "sites": [["Ca", "4e", 0, 0.3284, 0.25], ["Si", "4a", 0, 0, 0], ["Si", "4e", 0, 0.6856, 0.25], ["O", "4e", 0, 0.0604, 0.25], ["O", "8f", 0.0968, 0.2007, 0.6033], ["O", "8f", 0.1978, 0.4344, 0.9138]], "relaxed_in": "PBEsol", "starting_structure": "a guess that was made from an entry of the Crystallography Open Database, and that a learned potential may have relaxed", "before_relaxation": {"space_group": "C2/c", "cell": {"a": 6.407, "b": 8.484, "c": 6.623, "beta": 113.15}, "sites": [["Ca", "4e", 0, 0.3291, 0.25], ["Si", "4a", 0, 0, 0], ["Si", "4e", 0, 0.686, 0.25], ["O", "4e", 0, 0.0596, 0.25], ["O", "8f", 0.0958, 0.2003, 0.6029], ["O", "8f", 0.1967, 0.4331, 0.9132]]}}, "notes_on_the_results": {"notes": ["Relaxed CaSi₂O₅: space group C2/c, 16 atoms in the primitive cell, 10.06 Å³ per atom, 3.64 g/cm³", "Neighbours: Ca has 9 O (7 at 2.25 to 2.41 and 2 at 3.08 Å) and 1 Si at 3.00 Å [2 more O at 3.37 Å]. Si1 has 6 O (2 at 1.72, 2 at 1.83 and 2 at 1.86 Å) [SiO₆ octahedron]. Si2 has 4 O at 1.64 Å [SiO₄ tetrahedron, angles 104 to 112°]. O1 has 2 Si at 1.72 Å (146° apart) and 1 Ca at 2.25 Å. O2 has 2 Si at 1.64 and 1.83 Å (127° apart) and 2 Ca at 2.36 and 2.41 Å. O3 has 2 Si at 1.64 and 1.86 Å (144° apart) and 2 Ca at 2.37 and 3.08 Å. The shortest Si–Si distance is 3.11 Å and Ca–Ca 3.79 Å.", "Formation energy: −2.974 eV per atom, from fcc Ca (space group Fm-3m), Si (space group Fd-3m) and O₂ molecules.", "Magnetism: no moments survive from a start with parallel spins.", "Band gap (PBEsol): 4.94 eV, indirect, from a point near k = (0.42, 0.04, −0.21) to Γ. The least direct gap is 5.15 eV, at Γ. Here k is in the reciprocal axes of the conventional cell."]}, "run_times": {"this_calculation": ["The learned potential PET-MAD, first guess at the structure, which DFT may not use (16 atoms): 13 s on 4 vCPUs (AMD EPYC).", "PBEsol single point, 2 runs (16 atoms): 14 s (63 k-points, spin-polarised) and 23 s (294 k-points) on 4 vCPUs (AMD EPYC).", "PBEsol relaxation (16 atoms, 63 k-points, 6 steps): 19 s on 4 vCPUs (AMD EPYC).", "PBEsol single point with band energies, 3 runs (16 atoms, 63 k-points): from 8 s (bands at 15 k-points) to 25 s (bands at 115 k-points) on 4 vCPUs (AMD EPYC), summing to 43 s.", "Together these used 7.5 vCPU-minutes."]}}